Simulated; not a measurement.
{"formula": "C9H10N2O4", "space_group": "P-1", "property": "refractive index and optical absorption", "method": {"name": "r²SCAN+rVV10 by independent particles, moved to HSE06's gap, without excitons, local fields, phonons or spin–orbit coupling", "program": "dft", "known_error": "In our tests on three crystals of molecules or rare-gas atoms the refractive index was 6 to 9% too high, partly because their relaxed cells are denser than the measured ones."}, "notes": ["Local fields, which are strong in a molecule or a molecular ion, would lower the index most along its bonds, and can halve the birefringence, though they hardly changed a carbonate's.", "The onsets rest on HSE06's gap, which is too narrow in such crystals, and leave out excitons, which lower a real edge and so take back much of that error, or reverse it. In our two tests, that gap lay 0.3 and 0.4 eV above the measured edge of absorption.", "Coordinates of k are in the reciprocal axes of the conventional cell.", "The remaining notes are on the crystal's structure and ground state.", "In a crystal of molecules, the gap in r²SCAN+rVV10 was typically 35 to 45% narrower than by G₀W₀ in our tests."], "caution": "Some of these results are doubtful; see the notes after them.", "values": {"refractive_index_at_long_wavelengths": 1.87, "electronic_permittivity": 3.49, "refractive_index_at_589_nm": 1.98, "refractive_index_at_589_nm_by_polarisation": {"at 31° from a": 1.52, "at 42° from c": 2.08, "at 49° from b": 2.26}, "birefringence_at_long_wavelengths": 0.604, "birefringence_at_589_nm": 0.735, "abbe_number": 7.8, "onset_of_direct_absorption_at_1_per_μm_eV": 2.99, "onset_above_band_gap_eV": 0.0, "onset_of_direct_absorption_at_10_per_μm_eV": 3.01, "direct_absorption_at_589_nm_per_μm": 0, "efficiency_of_an_ideal_solar_cell_0.5_μm_thick_by_direct_absorption_percent": 3.5}, "structure": {"cell": {"a": 3.845, "b": 8.389, "c": 13.551, "alpha": 89.21, "beta": 86.44, "gamma": 81.41}, "sites": [["C", "2i", 0.0038, 0.4584, 0.1644], ["C", "2i", 0.0344, 0.3647, 0.6946], ["C", "2i", 0.0991, 0.5148, 0.7336], ["C", "2i", 0.1041, 0.7495, 0.2461], ["C", "2i", 0.1434, 0.5719, 0.1075], ["C", "2i", 0.1899, 0.7214, 0.1465], ["C", "2i", 0.2902, 0.7822, 0.72], ["C", "2i", 0.3271, 0.8416, 0.0822], ["C", "2i", 0.435, 0.8846, 0.6392], ["H", "2i", 0.034, 0.6538, 0.8688], ["H", "2i", 0.0392, 0.8437, 0.7528], ["H", "2i", 0.1401, 0.8614, 0.2797], ["H", "2i", 0.2203, 0.5479, 0.0303], ["H", "2i", 0.2505, 0.9124, 0.5813], ["H", "2i", 0.3167, 0.6017, 0.6087], ["H", "2i", 0.3176, 0.176, 0.3951], ["H", "2i", 0.4698, 0.7611, 0.7801], ["H", "2i", 0.4608, 0.0538, 0.0762], ["H", "2i", 0.4814, 0.9981, 0.6705], ["O", "2i", 0.0194, 0.789, 0.4411], ["O", "2i", 0.2889, 0.4064, 0.5403], ["O", "2i", 0.3682, 0.9761, 0.126], ["O", "2i", 0.3977, 0.8176, 0.9925], ["N", "2i", 0.1052, 0.3244, 0.5919], ["N", "2i", 0.239, 0.6273, 0.6803]], "relaxed_in": "r²SCAN+rVV10", "starting_structure": "a measured one from the Crystallography Open Database"}, "ground_state": {"method": "r²SCAN+rVV10", "program": "dft", "energy_above_hull_meV_per_atom": 300, "magnetic_order": "none"}, "notes_on_the_results": {"notes": ["Every transition is moved up by 0.75 eV, which makes the least direct gap 2.99 eV, as in HSE06. That is also its band gap.", "The transition across r²SCAN+rVV10's least direct gap, at the zone-boundary point k = (0.5, 0.5, 0.5), is weak: its Kane energy 2|p|²/m is 0.44 eV, as a mean over polarisations. The first transition at that point whose mean Kane energy is 1 eV or more lies 1.06 eV higher. But absorption is strong just above that gap, so the transition across the least direct gap doesn't describe the edge.", "Some polarisation reaches 1 per μm at 2.99 eV, but from 3.53 to 3.96 eV none does, and only at 4.04 eV do they all. The first polarisation lies at 22° from c and the last at 36° from c, 17° apart. In between, the strongest absorption falls back to 0.00 per μm, at 3.60 eV.", "Up to 10 eV, the mean ε₂, smoothed by 0.1 eV, has 5 peaks, of which the lowest in energy and the most prominent are 2.5 at 3.3 eV, 7.0 at 4.1 eV, 2.3 at 5.4 eV and 1.5 at 6.7 eV.", "Sunlight (AM1.5G) offers 1.9 mA/cm² above the band gap of 2.99 eV, of which a film 500 nm thick on a mirror, with no reflection at its front, absorbs 1.4. With only the radiative loss of a perfect absorber with that gap, a film's efficiency would be 3.5%.", "A weaker band lies below the main absorption, and the onset at 1 per μm may be either's.", "The remaining notes are on the crystal's structure and ground state.", "Its volume ends 5% smaller than in the measured structure from which it began. The calculation leaves out thermal and zero-point expansion."]}, "run_times": {"this_property": ["HSE06 single point with band energies (50 atoms, 24 k-points, bands at 5 k-points): 22 s on 32 vCPUs (Intel Xeon).", "r²SCAN+rVV10 single point with independent-particle optics (50 atoms, 42 k-points, 192 bands, k·p interpolation between the k-points): 42 s on 16 vCPUs (Intel Xeon).", "r²SCAN+rVV10 single point with independent-particle optics (50 atoms, 42 k-points, 1 k-point for the optics, 63 empty bands): 31 s on 16 vCPUs (Intel Xeon).", "Together these used 31 vCPU-minutes."]}}